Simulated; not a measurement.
{"formula": "LiGd4CuO8", "space_group": "Cmmm", "property": "magnetocrystalline anisotropy and orbital moments", "method": {"name": "r²SCAN with spin–orbit coupling, in the projected form, by second variation, and then self-consistently", "program": "dft", "known_error": "On insulators of Gd and Eu in our tests, the results that passed our checks missed the measured anisotropy by up to 0.4 meV for each such atom. r²SCAN has no unique form for spins that can tilt. On 60 random magnets with small cells, in the DFT code but with older PAW data and coarser k-meshes, the spin–orbit part in its multicollinear form, which we trust less, differed from the projected form's by a median of 21%, and had the other sign for 6."}, "notes": ["A half-filled f shell has next to no orbital moment, so its own anisotropy is small. In our tests on gadolinium and on compounds of it and of europium, the results that passed our checks missed the measured anisotropy by up to 0.4 meV for each such atom in insulators, in r²SCAN, and by up to 1.8 in metals, in PBEsol.", "The anisotropy is for 0 K, and includes the dipolar energy. We haven't tested the orbital moments against measurements.", "The remaining notes are on the crystal's structure and ground state.", "r²SCAN can choose the wrong magnetic order, or give one to a crystal that really has none."], "caution": "Some of these results are doubtful; see the notes after them.", "structure": {"cell": {"a": 5.479, "b": 11.816, "c": 5.479}, "sites": [["Li", "2a", 0, 0, 0], ["Gd", "4i", 0, 0.3511, 0], ["Gd", "4j", 0, 0.1494, 0.5], ["Cu", "2c", 0.5, 0, 0.5], ["O", "8m", 0.25, 0.25, 0.2491], ["O", "8o", 0.2617, 0, 0.262]], "relaxed_in": "r²SCAN", "starting_structure": "a calculated one, made by putting other elements into a structure from the Materials Project or the Crystallography Open Database and relaxing it with the learned potential PET-OMat"}, "values": {"anisotropy_constant_MJ_per_m3": 0.0009, "anisotropy_energy_meV_per_magnetic_atom": 0.0002, "hard_axis": "b", "direction_is_clear_of_the_known_error": false, "orbital_moments_μB": {"spins along a": {"Gd1": 0.015, "Gd2": 0.015}, "spins along c": {"Gd1": 0.015, "Gd2": 0.015}}}, "ground_state": {"method": "r²SCAN", "program": "dft", "energy_above_hull_meV_per_atom": 11, "magnetic_order": "antiferromagnetic"}, "notes_on_the_results": {"notes": ["In the calculated order, spins are opposed in all of the Gd1–Gd1 pairs at 3.52 Å and in all of the Gd2–Gd2 pairs at 3.53 Å. An element's sites are numbered as they come in the structure. The real crystal's pattern can be another.", "Spin–orbit coupling is added to the collinear state by second variation, and then self-consistently. In r²SCAN the spin moments within atomic spheres are Gd1 ±6.84, Gd2 ±6.84 μB. Without spin–orbit coupling, and on a rough k-mesh, the gap is about 0.7 eV. With the coupling, the narrowest in the self-consistent runs is 0.63 eV.", "The easiest direction comes out as a. Spins along c cost 0.0002 meV per magnetic atom more, and along b, the hardest, 0.1165. The barrier between the first two is K = 0.001 MJ/m³, to within about 0.001 from the k-points and their smearing. K is too near its error, so which direction is easier isn't settled.", "In meV per magnetic atom, the energy along c less that along a is made of +0.0003 from spin–orbit coupling in second variation, +0.0000 from making it self-consistent and +0.0000 from the dipolar fields between the atoms (without a sample's shape). Half the change in each element's spin–orbit energy is Li +0.0000, Gd +0.0002, Cu +0.0001, O +0.0000. That splits what two elements cause together equally between them, and would add up to the first part if second order were exact.", "Orbital moments are means over a site's atoms, projected on orthogonalised (Löwdin) atomic orbitals, in second variation, and positive where parallel to the atom's spin.", "The dipolar part is summed over the spin density of the run without spin–orbit coupling. It leaves out each atom's field on itself, taking an atom to be all the points that lie nearest to it.", "In its projected form, r²SCAN sees the spin density only along the direction that is being tested, so a tilt of the spins away from that direction has no exchange field.", "The finest k-mesh has 720 points, with a smearing of 0.05 eV. The directions are compared by their free energies at that smearing. The PAW data and the cutoff, of 594 eV, are the defaults of the DFT code.", "The remaining notes are on the crystal's structure and ground state.", "At its size, the gap in r²SCAN is typically 20 to 40% too narrow, by our tests, and can be under half the real one."]}, "run_times": {"this_property": ["r²SCAN single point (14 atoms, 90 k-points, spin-polarised): 8 s on 16 vCPUs (Intel Xeon).", "NumPy and SciPy, dipolar sum over the spin density: 3 s on 16 vCPUs (Intel Xeon).", "r²SCAN single point with force-theorem magnetic anisotropy, continued from the converged state (14 atoms, 90 k-points, 720-point k-mesh for the non-self-consistent bands, spin-polarised): 62 s on 16 vCPUs (Intel Xeon).", "r²SCAN+SOC single point, 3 runs (14 atoms, 720 k-points, non-collinear): 88 s to 2.1 min each on 16 vCPUs (Intel Xeon), summing to 5.1 min.", "Together these used 1.7 vCPU-hours."]}}